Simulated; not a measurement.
{"material": "amorphous SiO₂/largely crystalline HfO₂ with an oxide layer of Sr", "family": "dipole layers between amorphous silica and largely crystalline hafnia", "design": {"dopant": "Sr", "codopant": null, "share": 50}, "added_cations_1e14_per_cm2": {"Sr": 7.26}, "method": "Learned potentials made this structure. NEP89 quenched the two films, and PET-MAD relaxed them, and then, with every mass set to 25 u, melted the middle of the stack at 5000 K, held it at 3200 K for 4.5 ps, cooled it to 1400 K in 9 ps and then to 100 K, and relaxed it. r²SCAN at 500 eV (PAW, Γ point, dipole correction) then relaxed it for up to 12 steps, towards 0.12 eV/Å. Atoms tagged 0 stayed where the potentials put them, and those tagged 2 moved as one body. The undoped stacks' and crystalline oxides' values were calculated beforehand in the DFT code, with the same PAW files. A threshold shift is the vacuum step of a blank, which is the same stack with a layer of HfO₂, less this stack's.", "check_against_measurements": "This method missed its check: for six elements, differences between mean shifts were 0.32 V off, where 0.25 was allowed and predicting no change gives 0.44. That supports a large change's direction, and not its size. The other quantities are unchecked. Measured with Sr alone, in other stacks: the most negative of five caps of unknown dose (Kirsch et al., Applied Physics Letters, 2008), whose shifts were 0.25 to 0.6 V in size (Sivasubramani et al., VLSI Symposium 2007).", "limits": "There is no silicon channel, gate metal or fixed charge, and the layer was put at the interface by hand. The potentials have no explicit long-range electrostatics. PET-MAD's energies favour large dipoles more than r²SCAN's do, so it probably exaggerates differences between layers. The slab's free faces can set its gap. The melt's height is fixed by an assumed volume for each oxide, which the added thickness mostly repeats.", "note": "This is one small glass. Its step scatters from glass to glass by 0.6 to 1.2 V, depending on the layer, so only the mean of many is a prediction. A state's shares are as the DFT code divides it among the atoms, and another division would give other shares.", "zero_of_the_shifts": "The blank only adds HfO₂ to HfO₂, which should shift nothing, yet its vacuum step lies 0.26 ± 0.05 V from that of the stack with no layer, for an unknown cause. So the zero of these shifts is unsure by about that much, and those from the blank were mostly more negative than the measured ones.", "threshold_shift_of_all_cells_V": {"mean": -1.185, "standard_error": 0.085, "cells": 127, "mean_from_the_stack_with_no_layer": -0.909}, "r2SCAN": {"vacuum_step_hafnia_less_silica_eV": -1.129, "slab_gap_eV": 4.135, "highest_filled_state_shares": {"Si": 0.0, "O": 0.95, "Hf": 0.04, "Sr": 0.01}, "lowest_empty_state_shares": {"Si": 0.05, "O": 0.63, "Hf": 0.1, "Sr": 0.22}, "threshold_shift_V": -0.477, "largest_force_left_eV_per_angstrom": 0.087, "dopants": {"Sr": {"effective_coordination_number": 5.33, "oxygen_bond_angstrom": 2.513, "share_of_its_oxygens_on_Si": 0.56, "share_of_its_oxygens_on_Hf": 0.5}}, "Si_O_Si_bridges": 44, "oxygens_on_one_Si": 9, "O_O_bonds": 0}, "structure_from_the_learned_potentials": {"cell_angstrom": [10.5, 10.5, 29.0], "elements": "Si Si O O Si O O Si O Si Si Si O O O O Si Si O O O O Si O O O O O Si O Si O O O O O Si O Si O Si O O O O O O O O O Si O Si Si Si Si O Si O O O O O Si Si O O O O O O Si O Hf O Hf O O O O O O O O O Hf O Hf Hf O O O O O O Hf Hf O Hf Hf O O O O O O Hf Hf O Hf Hf Hf O O Hf O Hf O O Hf O Hf O O Hf Hf O Hf O O O O O O Hf O O O O Hf O Hf O O O O Sr Sr Sr O Sr Sr O O Sr O Sr Sr O O", "tags": "0110000100011010001011010101101001010110101110000001011100011110110101012221211111212112122112121111211222211121222122222222121122211122112211111111111111111111", "positions_angstrom": [[4.136, 7.156, 6.249], [6.815, 9.643, 12.058], [7.214, 1.988, 10.432], [8.192, 3.64, 8.568], [0.783, 10.255, 5.901], [3.46, 0.611, 8.933], [5.888, 6.121, 8.468], [4.633, 5.957, 11.326], [10.328, 5.417, 7.846], [1.398, 2.364, 6.395], [1.23, 7.497, 5.82], [6.102, 6.984, 13.675], [7.642, 9.198, 10.704], [1.045, 3.868, 5.971], [2.194, 2.949, 9.844], [9.166, 0.664, 8.766], [3.33, 0.616, 7.326], [4.938, 7.411, 8.865], [4.707, 6.472, 12.855], [4.761, 0.127, 6.787], [3.242, 9.725, 13.888], [1.85, 7.691, 12.368], [5.347, 4.935, 7.446], [2.893, 0.698, 11.742], [4.253, 4.158, 8.355], [6.715, 8.322, 12.999], [7.31, 9.97, 7.002], [0.912, 6.459, 10.077], [8.726, 8.02, 10.428], [4.71, 5.647, 6.13], [8.307, 3.009, 10.055], [0.608, 2.029, 7.776], [0.932, 1.259, 5.266], [1.155, 0.713, 10.062], [3.703, 7.352, 7.808], [3.469, 4.93, 10.876], [5.804, 9.42, 7.071], [4.338, 2.393, 10.541], [7.486, 5.437, 11.664], [8.168, 1.87, 6.621], [0.03, 1.459, 9.165], [9.794, 10.191, 6.498], [7.647, 0.359, 12.697], [5.29, 10.225, 11.984], [0.057, 5.754, 12.589], [0.265, 6.257, 5.377], [1.03, 7.616, 7.45], [5.348, 8.243, 6.002], [2.071, 10.156, 6.92], [5.714, 8.797, 8.574], [7.937, 3.423, 6.994], [9.921, 2.65, 10.098], [8.584, 0.428, 7.245], [2.809, 1.365, 10.218], [3.682, 3.676, 9.809], [0.635, 6.944, 11.676], [6.418, 3.913, 6.817], [10.377, 4.962, 6.284], [2.784, 7.264, 5.392], [4.576, 7.285, 10.421], [9.965, 8.165, 11.495], [5.968, 5.007, 11.199], [8.015, 2.052, 14.532], [0.256, 6.779, 8.615], [4.009, 0.258, 12.916], [7.929, 6.662, 10.777], [2.973, 2.084, 6.696], [9.433, 7.749, 8.989], [0.846, 8.879, 5.05], [7.272, 5.826, 13.262], [8.918, 4.305, 6.039], [8.853, 1.004, 13.633], [3.641, 0.319, 23.886], [10.261, 7.317, 22.422], [6.127, 2.067, 22.122], [8.941, 5.578, 19.732], [6.125, 5.566, 22.129], [4.436, 7.335, 20.192], [4.529, 5.286, 18.02], [8.564, 7.926, 16.076], [2.348, 1.706, 17.876], [1.895, 6.138, 18.902], [0.876, 9.065, 22.13], [7.127, 5.461, 19.07], [0.873, 5.568, 22.136], [0.762, 7.369, 17.877], [6.778, 3.897, 16.476], [2.348, 2.068, 23.514], [6.301, 0.266, 18.551], [8.89, 3.816, 23.891], [8.85, 2.072, 21.927], [7.668, 0.472, 20.04], [10.195, 0.266, 20.26], [3.603, 2.074, 21.93], [4.731, 9.583, 17.928], [10.261, 3.817, 22.419], [3.511, 2.034, 19.663], [2.414, 0.347, 20.009], [8.282, 2.626, 16.487], [9.025, 1.973, 19.806], [6.126, 9.066, 22.127], [1.181, 6.886, 16.05], [7.644, 2.701, 18.598], [3.602, 9.065, 21.934], [3.639, 3.816, 23.889], [8.848, 5.566, 21.934], [2.347, 5.566, 23.519], [3.68, 9.191, 19.703], [9.867, 3.834, 20.204], [8.761, 9.182, 19.878], [2.347, 9.065, 23.517], [1.011, 0.238, 18.419], [8.89, 0.319, 23.881], [8.888, 7.317, 23.892], [7.596, 9.065, 23.515], [9.739, 7.363, 20.3], [10.264, 0.317, 22.414], [6.448, 3.816, 23.94], [3.598, 5.566, 21.932], [7.598, 2.068, 23.511], [3.638, 7.316, 23.887], [5.014, 0.317, 22.416], [6.451, 0.319, 23.94], [1.198, 3.815, 23.946], [3.52, 5.43, 19.752], [7.596, 5.565, 23.517], [5.536, 7.131, 15.125], [5.966, 3.909, 18.33], [1.201, 0.318, 23.94], [1.198, 7.319, 23.95], [6.448, 7.317, 23.943], [9.454, 10.201, 14.385], [4.957, 0.297, 20.256], [10.044, 1.73, 18.086], [5.01, 3.816, 22.415], [8.85, 9.063, 21.932], [4.95, 3.763, 20.239], [0.789, 10.192, 16.465], [0.876, 2.069, 22.127], [5.011, 7.315, 22.416], [2.078, 8.843, 18.529], [9.236, 9.689, 16.324], [7.707, 0.457, 16.942], [2.427, 3.681, 19.785], [5.044, 1.973, 18.152], [8.375, 4.134, 11.352], [2.963, 7.422, 14.519], [6.202, 7.206, 17.432], [0.949, 3.858, 17.842], [9.938, 9.094, 18.251], [6.152, 2.473, 12.434], [3.606, 0.648, 16.107], [4.424, 1.515, 13.814], [7.142, 8.835, 18.858], [9.533, 5.958, 15.121], [9.77, 3.751, 16.05], [0.62, 3.546, 11.937], [0.879, 9.992, 12.601], [9.825, 5.897, 18.009], [10.072, 1.627, 12.809]]}, "structure_after_r2SCAN": {"cell_angstrom": [10.5, 10.5, 29.0], "elements": "Si Si O O Si O O Si O Si Si Si O O O O Si Si O O O O Si O O O O O Si O Si O O O O O Si O Si O Si O O O O O O O O O Si O Si Si Si Si O Si O O O O O Si Si O O O O O O Si O Hf O Hf O O O O O O O O O Hf O Hf Hf O O O O O O Hf Hf O Hf Hf O O O O O O Hf Hf O Hf Hf Hf O O Hf O Hf O O Hf O Hf O O Hf Hf O Hf O O O O O O Hf O O O O Hf O Hf O O O O Sr Sr Sr O Sr Sr O O Sr O Sr Sr O O", "tags": "0110000100011010001011010101101001010110101110000001011100011110110101012221211111212112122112121111211222211121222122222222121122211122112211111111111111111111", "positions_angstrom": [[4.136, 7.156, 6.249], [6.854, 9.63, 11.928], [7.286, 1.95, 10.446], [8.192, 3.64, 8.568], [0.783, 10.255, 5.901], [3.46, 0.611, 8.933], [5.888, 6.121, 8.468], [4.678, 5.948, 11.311], [10.328, 5.417, 7.846], [1.398, 2.364, 6.395], [1.23, 7.497, 5.82], [6.186, 6.976, 13.606], [7.728, 9.212, 10.613], [1.045, 3.868, 5.971], [2.214, 2.968, 9.84], [9.166, 0.664, 8.766], [3.33, 0.616, 7.326], [4.938, 7.411, 8.865], [4.776, 6.408, 12.853], [4.761, 0.127, 6.787], [3.45, 9.686, 13.716], [1.91, 7.601, 12.339], [5.347, 4.935, 7.446], [2.952, 0.749, 11.713], [4.253, 4.158, 8.355], [6.71, 8.292, 12.837], [7.31, 9.97, 7.002], [0.926, 6.434, 10.057], [8.79, 8.015, 10.401], [4.71, 5.647, 6.13], [8.348, 2.997, 10.041], [0.608, 2.029, 7.776], [0.932, 1.259, 5.266], [1.184, 0.716, 10.044], [3.703, 7.352, 7.808], [3.498, 4.939, 10.88], [5.804, 9.42, 7.071], [4.379, 2.409, 10.51], [7.54, 5.444, 11.606], [8.168, 1.87, 6.621], [0.041, 1.448, 9.164], [9.794, 10.191, 6.498], [7.653, 0.282, 12.707], [5.355, 10.224, 11.75], [0.07, 5.7, 12.554], [0.265, 6.257, 5.377], [1.03, 7.616, 7.45], [5.348, 8.243, 6.002], [2.071, 10.156, 6.92], [5.714, 8.797, 8.574], [7.937, 3.423, 6.994], [9.962, 2.677, 10.052], [8.584, 0.428, 7.245], [2.835, 1.398, 10.198], [3.701, 3.69, 9.815], [0.666, 6.891, 11.662], [6.418, 3.913, 6.817], [10.377, 4.962, 6.284], [2.784, 7.264, 5.392], [4.596, 7.289, 10.425], [10.014, 8.126, 11.482], [6.022, 5.025, 11.128], [8.281, 1.976, 14.431], [0.256, 6.779, 8.615], [4.155, 0.258, 12.755], [7.987, 6.65, 10.7], [2.973, 2.084, 6.696], [9.473, 7.776, 8.955], [0.846, 8.879, 5.05], [7.342, 5.82, 13.201], [8.918, 4.305, 6.039], [8.98, 0.872, 13.482], [4.264, 0.141, 23.641], [10.884, 7.138, 22.178], [6.75, 1.889, 21.878], [9.476, 5.375, 19.529], [6.748, 5.388, 21.885], [5.005, 7.161, 19.916], [5.07, 5.077, 17.771], [8.844, 7.799, 15.93], [2.92, 1.529, 17.64], [2.453, 5.928, 18.69], [1.499, 8.887, 21.886], [7.642, 5.341, 18.939], [1.497, 5.389, 21.891], [1.206, 7.161, 17.82], [7.568, 3.968, 16.332], [2.971, 1.89, 23.27], [6.854, 0.108, 18.344], [9.513, 3.638, 23.646], [9.474, 1.894, 21.682], [8.257, 0.324, 19.796], [10.786, 0.087, 20.007], [4.227, 1.896, 21.686], [5.272, 9.429, 17.71], [10.884, 3.639, 22.175], [4.106, 1.861, 19.419], [2.988, 0.178, 19.755], [8.902, 2.483, 16.313], [9.626, 1.812, 19.577], [6.749, 8.888, 21.882], [1.439, 6.777, 15.95], [8.246, 2.594, 18.41], [4.225, 8.887, 21.689], [4.262, 3.638, 23.644], [9.471, 5.388, 21.69], [2.97, 5.387, 23.274], [4.226, 9.019, 19.459], [10.467, 3.659, 19.985], [9.312, 9.027, 19.656], [2.97, 8.887, 23.273], [1.565, 0.066, 18.153], [9.513, 0.141, 23.636], [9.511, 7.138, 23.648], [8.219, 8.887, 23.27], [10.367, 7.176, 19.99], [10.887, 0.139, 22.169], [7.072, 3.637, 23.696], [4.222, 5.388, 21.688], [8.221, 1.89, 23.266], [4.262, 7.138, 23.643], [5.637, 0.139, 22.172], [7.074, 0.14, 23.696], [1.822, 3.637, 23.702], [4.101, 5.249, 19.523], [8.219, 5.387, 23.273], [5.68, 7.182, 15.069], [6.572, 3.787, 18.109], [1.824, 0.14, 23.696], [1.821, 7.141, 23.706], [7.071, 7.139, 23.698], [9.668, 10.094, 14.204], [5.536, 0.123, 20.021], [10.612, 1.588, 17.84], [5.633, 3.638, 22.17], [9.473, 8.885, 21.688], [5.55, 3.596, 20.002], [1.276, 10.048, 16.189], [1.499, 1.89, 21.882], [5.634, 7.136, 22.172], [2.603, 8.658, 18.292], [9.686, 9.497, 16.123], [8.272, 0.334, 16.764], [3.021, 3.492, 19.553], [5.656, 1.831, 17.908], [8.409, 4.121, 11.329], [3.117, 7.455, 14.46], [6.643, 7.092, 17.271], [1.563, 3.687, 17.583], [10.46, 8.935, 18.012], [6.339, 2.535, 12.458], [4.103, 0.422, 15.896], [4.653, 1.459, 13.693], [7.677, 8.681, 18.679], [9.773, 5.735, 15.14], [10.433, 3.458, 15.706], [0.64, 3.488, 11.955], [1.05, 9.921, 12.513], [10.316, 5.605, 17.782], [10.123, 1.469, 12.551]]}, "run_times": ["melt and quench of 2 cells with the learned potential PET-MAD, 64 runs (160 atoms): 2,060 to 5,392 s each on 4 vCPUs (AMD EPYC, Intel Xeon).", "r²SCAN relaxation, 127 runs (160 atoms): 83 to 706 s each on 16 vCPUs (AMD EPYC, Intel Xeon).", "HSE06 single point, 4 runs (160 atoms): 406 to 810 s each on 16 vCPUs (AMD EPYC, Intel Xeon)."]}